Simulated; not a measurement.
{"formula": "Mg3UN4", "space_group": "I4/mmm", "property": "refractive index and optical absorption", "method": {"name": "r²SCAN with spin–orbit coupling, by independent particles, with the shift that would give HSE06's gap without the coupling, and without excitons, local fields or phonons", "program": "dft", "known_error": "In our tests it missed 15 measured gaps of compounds of Tl, Pb or Bi by 0.4 eV on average, mostly too low, and eight refractive indices were 4% too high."}, "notes": ["Each transition is smeared by 0.1 eV, which limits how well an onset is placed.", "The remaining notes are on the crystal's structure and ground state.", "In our tests against measurement, r²SCAN bound U₂N₃ too strongly, by 0.12 to 0.15 eV per atom, though it had UN's formation energy right.", "The gap in r²SCAN is typically 20 to 30% too narrow, by our tests.", "With spin–orbit coupling a gap in r²SCAN is usually too narrow, so it needn't be nearer the real one than the gap without."], "caution": "Some of these results are doubtful; see the notes after them.", "values": {"refractive_index_at_long_wavelengths": 2.48, "electronic_permittivity": 6.14, "refractive_index_at_589_nm": 2.6, "refractive_index_at_589_nm_by_polarisation": {"across c": 2.59, "along c": 2.64}, "birefringence_at_long_wavelengths": 0.071, "birefringence_at_589_nm": 0.047, "abbe_number": null, "onset_of_direct_absorption_at_1_per_μm_eV": 2.87, "onset_above_band_gap_eV": 0.53, "onset_of_direct_absorption_at_10_per_μm_eV": 3.48, "direct_absorption_at_589_nm_per_μm": 0, "efficiency_of_an_ideal_solar_cell_0.5_μm_thick_by_direct_absorption_percent": 4.9}, "structure": {"cell": {"a": 4.571, "c": 8.741}, "sites": [["Mg", "2a", 0, 0, 0], ["Mg", "4d", 0, 0.5, 0.25], ["U", "2b", 0, 0, 0.5], ["N", "4c", 0, 0.5, 0], ["N", "4e", 0, 0, 0.2669]], "relaxed_in": "r²SCAN", "starting_structure": "a calculated one, made by putting other elements into a structure from the Materials Project or the Crystallography Open Database and relaxing it with the learned potential PET-OMat"}, "ground_state": {"method": "r²SCAN", "program": "dft", "energy_above_hull_meV_per_atom": 0, "magnetic_order": "none"}, "notes_on_the_results": {"notes": ["Those differ slightly, which adds to the error of any difference between the runs, and can by itself fail a check.", "Every transition is moved up by 1.57 eV, which without the coupling would make the least direct gap 2.88 eV, as in HSE06. The coupling narrows r²SCAN's least direct gap by 0.13 eV, to 1.18 eV, which the shift makes 2.75 eV. It narrows r²SCAN's band gap by 0.33 eV, and the same change turns the 2.67 eV in HSE06 into 2.33 eV.", "The polarisations' onsets lie close together: their spread, from where one reaches 1 per μm to where all do, is 0.07 eV.", "Up to 10 eV, the mean ε₂, smoothed by 0.1 eV, has peaks of 7.0 at 6.6 eV and 8.1 at 7.9 eV.", "The mean index rises by 0.1162 from 656 to 486 nm, for an Abbe number of 13.8, which doesn't count, since with phonons the crystal would absorb some of that light across its indirect gap.", "Sunlight (AM1.5G) offers 8.4 mA/cm² above the band gap of 2.33 eV, of which a film 500 nm thick on a mirror, with no reflection at its front, absorbs 2.7 by direct transitions. With only the radiative loss of a perfect absorber with that gap, a film's efficiency would be 4.9%. With so indirect a gap a real film also absorbs with a phonon's help, as silicon does, and could be far more efficient. That is as uncertain as the absorption near the edge.", "Without the coupling, by the same functional and shift, absorption would reach 1 per μm at 3.48 eV, which is 0.81 eV above its band gap of 2.67 eV; the spread between polarisations would be 0.09 eV; the index at 589 nm would be 2.60; the Abbe number would be 16.0; a film's efficiency would be 1.5%.", "With an empty 5f shell, the real absorption can begin far under HSE06's gap. UO₃'s begins about 1 eV under it (Wei et al., Chem. Sci. 16, 6744, 2025), and uranyl salts absorb from 2.5 eV (Skrodzki et al., Sci. Rep. 8, 11629, 2018), though our HSE06 gives UO₂F₂ a gap of 5.0 eV. The shift exceeds the unshifted direct gap with the coupling, so the strength of the absorption near the edge is uncertain. r²SCAN misplaces the f levels of uranium, so the transitions from or to them are unreliable.", "HSE06's own gap with the coupling is 2.22 eV, where this spectrum takes 2.33."]}, "run_times": {"this_property": ["r²SCAN single point (8 atoms, 5×5×5 k-mesh): 8 s on 4 vCPUs (Intel Xeon).", "HSE06 single point with band energies (8 atoms, 147 k-points, bands at 4 k-points): 37 s on 16 vCPUs (AMD EPYC).", "r²SCAN+SOC single point with band energies (8 atoms, 5×5×5 k-mesh, with a search for the band edges over many further k-points): 6 s on 16 vCPUs (Intel Xeon).", "r²SCAN+SOC single point with independent-particle optics (8 atoms, 245 k-points, 30,625-point k-mesh for the optics, 68 empty bands): 15 min on 32 vCPUs (Intel Xeon).", "r²SCAN single point with independent-particle optics (8 atoms, 245 k-points, 30,625-point k-mesh for the optics, 66 bands): 84 s on 16 vCPUs (Intel Xeon).", "r²SCAN single point with independent-particle optics (8 atoms, 200 k-points, 34 empty bands, k·p interpolation between the k-points): 55 s on 4 vCPUs (AMD EPYC 9R45).", "Together these used 8.4 vCPU-hours."]}}